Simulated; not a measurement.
{"formula": "ScIn(BO3)2", "space_group": "R-3", "property": "band gap under pressure", "method": {"name": "r²SCAN, from cells of slightly less and more volume with the shape and atoms relaxed, at 0 K", "program": "dft", "known_error": "In our tests of r²SCAN on nine mostly stiff crystals without moments, the gap's dE/d ln V was on average 1.0 eV from the measured one and its dE/dP 7 meV per GPa, though a soft crystal's error per GPa can be many times that."}, "notes": ["The remaining notes are on the crystal's structure and ground state.", "The gap in r²SCAN is typically 20 to 30% too narrow, by our tests."], "caution": "Some of these results are doubtful; see the notes after them.", "structure": {"cell": {"a": 4.804, "c": 15.387}, "sites": [["Sc", "3a", 0, 0, 0], ["In", "3b", 0, 0, 0.5], ["B", "6c", 0, 0, 0.2503], ["O", "18f", 0.0084, 0.2907, 0.7493]], "relaxed_in": "r²SCAN", "starting_structure": "a calculated one, made by putting other elements into a structure from the Materials Project or the Crystallography Open Database and relaxing it with the learned potential PET-OMat"}, "values": {"gap_slope_with_pressure_meV_per_GPa": 55.5, "gap_slope_with_log_volume_eV": -9.34, "least_direct_gap_slope_with_log_volume_eV": null, "hydrostatic_bulk_modulus_GPa": 168}, "ground_state": {"method": "r²SCAN", "program": "dft", "energy_above_hull_meV_per_atom": 0, "band_gap_eV": 4.83, "magnetic_order": "none"}, "notes_on_the_results": {"notes": ["With 2% less and more volume (steps of 0.02 in ln V), and the shape and atoms relaxed, the pressure changes by +3.51 and −3.22 GPa, which is a bulk modulus of 168 GPa. Each 1% of volume changes a by 0.21% and c by 0.58%.", "The r²SCAN gap changes by +186 meV when squeezed and by −188 meV when stretched, so dE/d ln V is −9.34 eV and dE/dP is 55.5 meV per GPa.", "The least direct gap changes by +155 meV when squeezed and by −189 meV when stretched. Those make no single slope. The squeezed side alone gives a dE/d ln V of −7.74 eV and the stretched side −9.45, and neither counts as a result."]}, "run_times": {"this_property": ["r²SCAN relaxation in a fixed cell, 5 runs (10 atoms, 432 k-points): from 6 s (1 step) to 10 s (4 steps) on 16 vCPUs (AMD EPYC), summing to 41 s.", "r²SCAN single point with band energies, 3 runs (10 atoms, bands at 51 k-points): from 8 s (98 k-points) to 10 s (100 k-points) on 4 vCPUs (AMD EPYC), summing to 27 s.", "Together these used 13 vCPU-minutes."]}}